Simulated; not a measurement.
{"formula": "CsVO2(SeO3)", "space_group": "P2_1", "property": "large polarons", "method": {"name": "r²SCAN, by Fröhlich's model and Feynman's solution of it, from the band masses, the Born charges and the vibrations at Γ", "program": "dft", "known_error": "In our tests on six simple semiconductors and halides, the electrons' coupling lay within 20% of the value that follows from measurements in five (listed by Devreese, arXiv:cond-mat/0004497) and was half of it in CuCl (whose measured phonon we took from memory), and holes, edges of d or f bands and compounds of Pb, Bi or Po weren't tested."}, "notes": ["Spin–orbit coupling is left out. Where an edge is made of the levels of Se, other than s levels, it can change that carrier's mass severalfold, and the other values change with the mass.", "Masses are in electron masses, at the polar phonons' energy from each band edge, and α is the Fröhlich coupling. The model leaves out short-range forces, which can trap a carrier whatever its α.", "Here k is in the reciprocal vectors of the cell that is given.", "The remaining notes are on the crystal's structure and ground state.", "In a chromate or an alkali metal's vanadate, the gap in r²SCAN can be too wide, as four were by 15 to 23% in our tests."], "caution": "Some of these results are doubtful; see the notes after them.", "structure": {"cell": {"a": 7.916, "b": 7.909, "c": 9.495, "beta": 92.67}, "sites": [["Cs", "2a", 0.0924, 0, 0.1338], ["Cs", "2a", 0.3779, 0.2345, 0.6089], ["V", "2a", 0.0802, 0.5425, 0.2691], ["V", "2a", 0.4291, 0.6758, 0.7643], ["Se", "2a", 0.1191, 0.7435, 0.5533], ["Se", "2a", 0.3823, 0.4643, 0.0715], ["O", "2a", 0.0043, 0.1035, 0.5428], ["O", "2a", 0.0282, 0.3092, 0.334], ["O", "2a", 0.0668, 0.1341, 0.8275], ["O", "2a", 0.1872, 0.4048, 0.1267], ["O", "2a", 0.2233, 0.5982, 0.6616], ["O", "2a", 0.2422, 0.6715, 0.2896], ["O", "2a", 0.3301, 0.5034, 0.9002], ["O", "2a", 0.4189, 0.8626, 0.6876], ["O", "2a", 0.4224, 0.0715, 0.3083], ["O", "2a", 0.4727, 0.2658, 0.0587]], "relaxed_in": "r²SCAN", "starting_structure": "a calculated one from the Materials Project"}, "values": {"electron_frohlich_coupling": 11.5, "electron_polaron_binding_meV": null, "electron_polaron_mass_m_e": null, "hole_frohlich_coupling": 12.5, "hole_polaron_binding_meV": null, "hole_polaron_mass_m_e": null, "mean_longitudinal_polar_phonon_meV": 40}, "ground_state": {"method": "r²SCAN", "program": "dft", "energy_above_hull_meV_per_atom": 0, "magnetic_order": "none"}, "notes_on_the_results": {"notes": ["ε∞ is 3.11 and ε₀ is 7.91, and 1/ε∞ − 1/ε₀, as a mean over directions, is 0.194. The longitudinal polar modes that screen most lie between 11 and 113 meV. One mean stands for them only roughly.", "Electrons, at the zone-boundary point k = (0.5, 0, 0): the conductivity mass is 8.2, and α uses ⟨√m⟩² = 8.6. Summed over the polar modes, α is 11.53, and with a mean phonon of 40 meV the length √(ħ/2mω) is 3.3 Å. The polaron is bound by 685 meV, and its mass is 2300. The polaron's binding and mass count as no value, since so strongly coupled a carrier may well trap itself and hop, which a large polaron's model doesn't describe.", "Holes, at the zone-boundary point k = (0.5, 0, −0.5): the conductivity mass is 8.9, and α uses ⟨√m⟩² = 10. Summed over the polar modes, α is 12.48, and with a mean phonon of 40 meV the length √(ħ/2mω) is 3.1 Å. The polaron is bound by 783 meV, and its mass is 3400. The polaron's binding and mass count as no value, since so strongly coupled a carrier may well trap itself and hop, which a large polaron's model doesn't describe."]}, "run_times": {"this_property": ["r²SCAN DFPT Γ-point phonons, permittivity and Born charges with their ground state (32 atoms, 3×3×3 k-mesh, further k-points of its own for the field's response): 2.5 min on 16 vCPUs (AMD EPYC).", "r²SCAN single point with band energies, 2 runs (32 atoms, 3×3×3 k-mesh, bands at 105 k-points): 46 s to 1.7 min each on 16 vCPUs.", "Together these used 79 vCPU-minutes."]}}